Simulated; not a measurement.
{"material": "amorphous SiO₂/largely crystalline HfO₂ with an oxide layer of 75% U and 25% Yb", "family": "dipole layers between amorphous silica and largely crystalline hafnia", "design": {"dopant": "U", "codopant": "Yb", "share": 25}, "added_cations_1e14_per_cm2": {"U": 5.44, "Yb": 1.81}, "method": "Learned potentials made this structure. NEP89 quenched the two films, and PET-MAD relaxed them, and then, with every mass set to 25 u, melted the middle of the stack at 5000 K, held it at 3200 K for 4.5 ps, cooled it to 1400 K in 9 ps and then to 100 K, and relaxed it. r²SCAN in VASP at 420 eV (PAW, Γ point, dipole correction) then relaxed it for up to 12 steps, towards 0.12 eV/Å. Atoms tagged 0 stayed where the potentials put them, and those tagged 2 moved as one body. A threshold shift is the vacuum step of a blank, which is the same stack with a layer of HfO₂, less this stack's. The learned potential is poor for open 4f shells, so it melted Lu in place of Yb, and only the DFT relaxation tells the two apart. There Yb is trivalent, with its 4f electrons held in the core, so their levels are left out of the gap. Our DFT code has no PAW file of Eu, Gd or Yb with 4f in the core, so VASP calculated these cells. The undoped ones are our DFT code's.", "check_against_measurements": "This method missed its check: for six elements, differences between mean shifts were 0.32 V off, where 0.25 was allowed and predicting no change gives 0.44. That supports a large change's direction, and not its size. The other quantities are unchecked. No measured shift was compared for U. No measured shift was compared for Yb.", "limits": "There is no silicon channel, gate metal or fixed charge, and the layer was put at the interface by hand. The potentials have no explicit long-range electrostatics. PET-MAD's energies favour large dipoles more than r²SCAN's do, so it probably exaggerates differences between layers. The slab's free faces can set its gap. The melt's height is fixed by an assumed volume for each oxide, which the added thickness mostly repeats.", "note": "This is one small glass. Its step scatters from glass to glass by 0.6 to 1.2 V, depending on the layer, so only the mean of many is a prediction. A state's shares are of its weight inside VASP's PAW spheres, and another division would give other shares.", "zero_of_the_shifts": "The blank only adds HfO₂ to HfO₂, which should shift nothing, yet its vacuum step lies 0.26 ± 0.05 V from that of the stack with no layer, for an unknown cause. So the zero of these shifts is unsure by about that much, and those from the blank were mostly more negative than the measured ones. This layer's mean shift is negative from the blank and positive from the stack with no layer, so the calculation doesn't show which way it moves a threshold.", "threshold_shift_of_all_cells_V": {"mean": -0.079, "standard_error": 0.065, "cells": 127, "mean_from_the_stack_with_no_layer": 0.186}, "r2SCAN": {"vacuum_step_hafnia_less_silica_eV": -0.625, "slab_gap_eV": 0.94, "highest_filled_state_shares": {"Si": 0.0, "O": 0.94, "Hf": 0.06, "U": 0.0, "Yb": 0.0}, "lowest_empty_state_shares": {"Si": 0.0, "O": 0.03, "Hf": 0.0, "U": 0.96, "Yb": 0.0}, "threshold_shift_V": -0.748, "largest_force_left_eV_per_angstrom": 1.815, "dopants": {"U": {"effective_coordination_number": 4.0, "oxygen_bond_angstrom": 2.001, "share_of_its_oxygens_on_Si": 0.41, "share_of_its_oxygens_on_Hf": 0.33}, "Yb": {"effective_coordination_number": 5.99, "oxygen_bond_angstrom": 2.268, "share_of_its_oxygens_on_Si": 0.31, "share_of_its_oxygens_on_Hf": 0.38}}, "Si_O_Si_bridges": 38, "oxygens_on_one_Si": 20, "O_O_bonds": 0}, "structure_from_the_learned_potentials": {"cell_angstrom": [10.5, 10.5, 30.0], "elements": "Si Si Si O Si O Si O O O O Si Si Si Si O O Si O Si Si O O Si O Si O O Si O O Si O Si O Si Si O Si Si Si O O O O O O O O Si O O O O Si O O O O O O O O O O O O O O O O O O Hf Hf O O O O O O O O O Hf O O O O O O O O Hf O O O Hf O Hf O O Hf O Hf Hf Hf O O O Hf O O Hf Hf O O Hf O O Hf Hf O O O Hf Hf O O Hf Hf O Hf O O O O Hf Hf O O Hf O O U O O O U O O O O Yb O O O O O O U O O O O Yb U U O O U O O", "tags": "10111100011101110101110110100110100001000111000001010100100100000101011121111211211122212221211122121122112222222211222211212111121121211212122111111111111111111111111111111", "positions_angstrom": [[2.529, 7.779, 16.027], [4.583, 10.281, 6.095], [4.536, 4.706, 18.266], [0.691, 9.407, 9.219], [4.433, 1.129, 14.204], [8.399, 4.089, 10.019], [7.96, 3.932, 8.481], [3.571, 0.845, 5.337], [2.392, 4.998, 7.599], [3.03, 1.936, 14.005], [5.652, 6.894, 9.604], [5.356, 7.564, 11.049], [2.43, 1.911, 5.854], [5.524, 10.44, 11.628], [4.716, 2.866, 10.512], [2.964, 0.457, 9.654], [4.439, 0.126, 7.698], [2.18, 4.5, 10.652], [9.932, 1.533, 7.353], [9.636, 4.04, 11.078], [9.79, 1.061, 11.171], [2.186, 5.522, 20.696], [4.771, 2.489, 8.876], [1.706, 10.166, 10.267], [5.48, 4.027, 11.31], [3.667, 1.329, 8.5], [2.84, 5.764, 9.81], [2.744, 3.464, 5.426], [8.448, 7.494, 6.652], [6.664, 7.156, 11.969], [2.865, 7.981, 14.429], [3.612, 7.319, 6.382], [2.235, 5.048, 12.171], [7.721, 10.218, 5.914], [0.664, 5.128, 5.733], [2.115, 6.365, 8.431], [6.062, 6.389, 8.121], [1.755, 3.368, 16.191], [2.249, 4.91, 5.974], [8.604, 1.15, 8.207], [9.87, 1.815, 5.75], [3.086, 3.161, 10.626], [9.232, 8.146, 10.556], [4.917, 9.113, 10.874], [9.361, 3.34, 5.412], [0.924, 1.578, 5.285], [7.606, 2.42, 8.022], [9.434, 7.773, 7.93], [8.337, 8.736, 5.612], [10.255, 8.073, 9.266], [4.711, 6.505, 7.26], [5.167, 1.41, 11.084], [7.852, 10.403, 7.526], [9.452, 10.448, 12.285], [9.651, 4.77, 6.156], [9.295, 4.494, 7.728], [0.76, 6.797, 9.249], [6.132, 10.405, 5.568], [3.072, 6.178, 5.326], [1.255, 8.754, 16.345], [4.128, 8.732, 5.796], [7.008, 7.414, 7.346], [8.808, 6.131, 5.822], [6.715, 4.896, 8.11], [2.352, 7.602, 7.392], [0.32, 7.943, 12.67], [8.712, 0.802, 5.17], [2.263, 9.001, 11.272], [2.51, 1.845, 7.481], [0.874, 0.872, 10.928], [4.204, 6.855, 12.013], [0.613, 4.171, 10.34], [8.724, 1.661, 24.756], [3.816, 6.857, 20.665], [9.276, 10.296, 20.508], [0.4, 3.527, 13.976], [9.388, 5.146, 12.215], [8.694, 3.412, 22.802], [5.592, 6.776, 14.927], [0.924, 10.375, 19.83], [1.04, 8.647, 24.83], [4.786, 6.283, 18.735], [6.308, 9.203, 17.264], [7.682, 6.816, 17.227], [4.849, 5.149, 23.286], [8.728, 8.653, 24.766], [8.692, 10.4, 22.81], [0.076, 0.973, 16.881], [5.969, 3.403, 22.99], [3.479, 1.654, 24.768], [8.697, 6.911, 22.801], [4.728, 1.85, 21.197], [0.724, 6.906, 23.001], [9.326, 3.394, 20.512], [5.448, 4.589, 16.906], [4.7, 5.141, 21.234], [3.48, 8.644, 24.756], [7.438, 6.902, 24.382], [2.318, 1.959, 20.199], [10.104, 5.157, 23.287], [4.95, 3.49, 19.257], [4.879, 0.025, 13.126], [7.433, 3.407, 24.382], [3.445, 6.883, 22.808], [6.641, 3.307, 15.773], [0.917, 1.555, 18.773], [10.104, 8.652, 23.299], [3.439, 10.406, 22.811], [3.44, 3.394, 22.802], [3.478, 5.14, 24.762], [10.105, 1.655, 23.294], [1.038, 1.655, 24.825], [1.035, 5.155, 24.82], [7.436, 10.404, 24.39], [4.659, 10.325, 17.412], [8.063, 2.081, 16.337], [0.717, 3.405, 23.004], [2.189, 10.401, 24.4], [6.289, 8.65, 24.814], [0.718, 10.402, 23.016], [9.525, 5.306, 14.242], [3.39, 3.572, 20.668], [6.284, 5.154, 24.812], [0.236, 3.546, 18.928], [8.725, 5.161, 24.753], [6.154, 1.79, 19.798], [2.86, 10.076, 20.721], [4.087, 10.352, 19.262], [10.053, 5.31, 16.251], [2.188, 6.897, 24.393], [0.552, 6.828, 20.468], [2.3, 6.248, 16.48], [4.848, 1.654, 23.292], [9.996, 8.501, 21.156], [6.286, 1.66, 24.815], [4.01, 4.653, 14.203], [4.502, 8.662, 21.213], [4.856, 8.648, 23.29], [1.089, 4.889, 17.502], [5.964, 10.404, 23.006], [9.999, 1.65, 21.232], [2.188, 3.401, 24.391], [5.97, 6.899, 22.991], [2.179, 8.141, 20.404], [2.071, 7.358, 12.586], [7.462, 9.095, 13.896], [7.077, 10.084, 11.514], [7.342, 0.246, 20.175], [2.183, 4.074, 14.225], [1.126, 5.978, 14.089], [2.502, 0.9, 17.418], [5.602, 2.171, 14.605], [4.016, 0.224, 15.506], [5.751, 5.35, 12.957], [3.888, 8.333, 16.829], [9.298, 1.375, 18.944], [8.99, 0.888, 9.746], [0.897, 0.18, 14.144], [5.95, 1.337, 17.781], [0.281, 6.564, 18.534], [5.898, 7.182, 16.721], [9.538, 2.549, 11.721], [9.955, 5.205, 21.132], [9.094, 7.16, 14.519], [9.07, 9.327, 18.55], [9.744, 7.581, 16.624], [8.404, 0.302, 17.363], [8.395, 8.663, 12.427], [2.944, 4.429, 18.432], [8.823, 9.551, 16.016], [1.676, 0.596, 15.672], [7.431, 4.533, 14.456], [7.5, 3.225, 19.974]]}, "structure_after_r2SCAN": {"cell_angstrom": [10.5, 10.5, 30.0], "elements": "Si Si Si O Si O Si O O O O Si Si Si Si O O Si O Si Si O O Si O Si O O Si O O Si O Si O Si Si O Si Si Si O O O O O O O O Si O O O O Si O O O O O O O O O O O O O O O O O O Hf Hf O O O O O O O O O Hf O O O O O O O O Hf O O O Hf O Hf O O Hf O Hf Hf Hf O O O Hf O O Hf Hf O O Hf O O Hf Hf O O O Hf Hf O O Hf Hf O Hf O O O O Hf Hf O O Hf O O U O O O U O O O O Yb O O O O O O U O O O O Yb U U O O U O O", "tags": "10111100011101110101110110100110100001000111000001010100100100000101011121111211211122212221211122121122112222222211222211212111121121211212122111111111111111111111111111111", "positions_angstrom": [[3.191, 7.683, 15.915], [4.583, 10.281, 6.095], [5.174, 4.864, 17.908], [0.732, 9.401, 9.204], [4.673, 1.215, 13.908], [8.467, 4.082, 10.019], [7.96, 3.932, 8.481], [3.571, 0.845, 5.337], [2.392, 4.998, 7.599], [3.191, 1.925, 13.938], [5.679, 6.806, 9.619], [5.407, 7.543, 11.023], [2.43, 1.911, 5.854], [5.606, 10.413, 11.421], [4.821, 2.877, 10.477], [2.992, 0.481, 9.695], [4.439, 0.126, 7.698], [2.26, 4.526, 10.688], [9.932, 1.533, 7.353], [9.7, 4.027, 11.091], [9.798, 1.054, 11.185], [2.751, 5.774, 20.276], [4.771, 2.489, 8.876], [1.732, 10.152, 10.266], [5.637, 4.026, 11.227], [3.667, 1.329, 8.5], [2.872, 5.78, 9.805], [2.744, 3.464, 5.426], [8.448, 7.494, 6.652], [6.753, 7.185, 11.934], [3.293, 8.14, 14.334], [3.612, 7.319, 6.382], [2.292, 5.1, 12.208], [7.721, 10.218, 5.914], [0.664, 5.128, 5.733], [2.115, 6.365, 8.431], [6.062, 6.389, 8.121], [2.27, 3.502, 16.205], [2.249, 4.91, 5.974], [8.604, 1.15, 8.207], [9.87, 1.815, 5.75], [3.209, 3.208, 10.712], [9.234, 8.193, 10.532], [5.011, 9.082, 10.679], [9.361, 3.34, 5.412], [0.924, 1.578, 5.285], [7.606, 2.42, 8.022], [9.434, 7.773, 7.93], [8.337, 8.736, 5.612], [10.265, 8.079, 9.258], [4.711, 6.505, 7.26], [5.427, 1.43, 10.927], [7.852, 10.403, 7.526], [9.453, 10.46, 12.334], [9.651, 4.77, 6.156], [9.295, 4.494, 7.728], [0.761, 6.792, 9.249], [6.132, 10.405, 5.568], [3.072, 6.178, 5.326], [1.81, 8.539, 16.276], [4.128, 8.732, 5.796], [7.008, 7.414, 7.346], [8.808, 6.131, 5.822], [6.715, 4.896, 8.11], [2.352, 7.602, 7.392], [0.25, 7.844, 12.584], [8.712, 0.802, 5.17], [2.3, 8.961, 11.248], [2.51, 1.845, 7.481], [0.881, 0.827, 10.955], [4.295, 6.85, 12.014], [0.697, 4.141, 10.398], [9.292, 1.869, 24.306], [4.4, 7.064, 20.218], [9.909, 10.497, 20.026], [0.654, 3.632, 14.028], [9.487, 5.122, 12.264], [9.261, 3.62, 22.352], [5.774, 6.807, 14.668], [1.525, 10.592, 19.424], [1.607, 8.855, 24.379], [5.412, 6.444, 18.274], [6.974, 9.294, 16.732], [8.211, 7.028, 17.416], [5.416, 5.357, 22.836], [9.295, 8.861, 24.315], [9.259, 10.608, 22.36], [0.747, 1.094, 16.199], [6.536, 3.61, 22.539], [4.046, 1.862, 24.318], [9.264, 7.119, 22.35], [5.344, 2.016, 20.77], [1.291, 7.113, 22.55], [9.841, 3.608, 20.198], [6.042, 4.672, 16.533], [5.242, 5.327, 20.774], [4.047, 8.852, 24.306], [8.005, 7.11, 23.932], [3.017, 2.048, 19.661], [10.671, 5.365, 22.837], [5.642, 3.632, 18.87], [4.805, 0.018, 12.826], [8.0, 3.615, 23.932], [4.012, 7.091, 22.358], [6.899, 3.0, 15.61], [1.607, 1.671, 18.227], [10.672, 8.86, 22.849], [4.006, 10.614, 22.361], [4.007, 3.601, 22.352], [4.045, 5.348, 24.312], [10.672, 1.863, 22.844], [1.605, 1.863, 24.374], [1.602, 5.363, 24.37], [8.003, 10.612, 23.94], [5.221, 10.281, 17.031], [8.59, 1.986, 15.795], [1.284, 3.613, 22.553], [2.756, 10.608, 23.949], [6.856, 8.858, 24.364], [1.285, 10.61, 22.566], [9.61, 5.206, 14.285], [4.029, 3.71, 20.234], [6.85, 5.361, 24.361], [0.852, 3.609, 18.698], [9.292, 5.369, 24.303], [6.613, 1.798, 19.253], [3.524, 10.304, 20.276], [4.954, 10.663, 18.922], [10.584, 5.354, 16.14], [2.755, 7.104, 23.943], [1.18, 7.06, 20.19], [2.993, 6.134, 16.241], [5.415, 1.862, 22.842], [10.591, 8.737, 20.732], [6.853, 1.868, 24.365], [4.283, 4.579, 14.064], [5.076, 8.871, 20.764], [5.423, 8.856, 22.839], [1.65, 5.02, 17.455], [6.531, 10.612, 22.555], [10.482, 1.833, 20.784], [2.756, 3.609, 23.941], [6.537, 7.107, 22.541], [2.798, 8.38, 19.911], [2.113, 7.44, 12.647], [7.46, 9.056, 13.959], [7.153, 9.986, 11.486], [8.014, 0.344, 19.348], [2.448, 4.137, 14.265], [1.396, 6.257, 14.085], [3.013, 0.473, 17.083], [5.916, 2.236, 14.102], [4.554, 0.266, 15.219], [5.97, 5.27, 12.861], [4.532, 8.367, 16.608], [10.086, 1.349, 18.346], [9.002, 0.896, 9.755], [1.568, -0.489, 13.655], [6.305, 1.597, 17.089], [0.84, 6.723, 18.264], [6.784, 7.23, 16.171], [9.574, 2.542, 11.754], [10.531, 5.426, 20.72], [8.876, 6.989, 14.687], [9.796, 9.344, 18.021], [10.3, 7.581, 16.541], [9.117, 0.296, 16.845], [8.452, 8.656, 12.456], [3.592, 4.544, 18.231], [9.736, 9.547, 15.501], [2.211, 0.016, 15.278], [7.72, 4.456, 14.409], [8.137, 3.102, 19.459]]}, "run_times": ["melt and quench of 2 cells with the learned potential PET-MAD, 64 runs (173 atoms): 2,969 to 5,810 s each on 4 vCPUs (AMD EPYC, Intel Xeon).", "r²SCAN relaxation in VASP, 127 runs (173 atoms): 1,730 to 6,597 s each on 16 vCPUs (AMD EPYC, Intel Xeon).", "HSE06 single point in VASP, 4 runs (173 atoms): 1,782 to 3,195 s each on 16 vCPUs (AMD EPYC, Intel Xeon).", "r²SCAN relaxation in VASP, with no result as it passed its time limit: 24,004 s on 16 vCPUs (Intel Xeon)."]}